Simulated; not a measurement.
{"formula": "MgPd5Al6", "space_group": "Cmmm", "property": "orbital make-up of the electronic states", "method": {"name": "r²SCAN, with Löwdin's projections of the states", "program": "our DFT code", "known_error": "In our tests on 61 crystals, our DFT code and VASP agreed within 0.05 eV on a centre and 1 point on a share nine times in ten, but another choice of orbitals often changes a share by 10 to 60% of itself, and typically moves a centre by 0.1 eV, or by 0.3 for an early metal's d and 0.7 for a metal's p."}, "notes": ["Our DFT code projects the states on free atoms' orbitals, made orthogonal by Löwdin's method, and our own script averages over energy, so counts and shares are approximate.", "A shell's centre is the mean energy of the middle 80% of its filled states, over all its element's atoms, and its marks are the means around their 10% and 90% points. Its count includes its share of the bonds, so a formally empty shell has one too.", "Energies are from the Fermi level, and states are counted down to −12 eV, or −17 for Al 3p. A shell may have gaps between its marks, so its centre is a mean and needn't be a level. Weight in a distant band can pull a mark far out, and the centre too.", "Densities of states are of both spins, and are converged to about 5%, except beside narrow peaks and in dips. Those at the Fermi level are averaged over about 0.1 eV, so beside a steep edge they take in its tail.", "The rest of the states lies in shells that aren't named, such as most elements' outer s, or in no orbital, as between the atoms. Most metals' empty p shells aren't projected on, so their neighbours' counts and shares take in part of that weight."], "values": {"filled_shells": {"Pd 4d": {"electrons_per_atom": 9.4, "centre_eV": -4.22, "lower_mark_eV": -6.0, "upper_mark_eV": -2.4}, "Al 3p": {"electrons_per_atom": 2.3, "centre_eV": -4.2, "lower_mark_eV": -8.0, "upper_mark_eV": -0.8}}, "states_at_the_fermi_level_per_eV_per_atom": 0.26, "mean_states_per_eV_per_atom_in_ranges_from_the_fermi_level": {"−1.5 to 0 eV": 0.35, "−0.3 to 0 eV": 0.26, "0 to 0.3 eV": 0.24, "0 to 1.5 eV": 0.18}, "shares_at_the_fermi_level_percent": {"Al 3p": 53, "Pd 4d": 25, "the rest": 21}, "states_at_the_fermi_level_per_eV_per_atom_of_its_element": {"Pd 4d": 0.15, "Al 3p": 0.27}}, "structure": {"cell": {"a": 4.328, "b": 13.048, "c": 6.23}, "sites": [["Mg", "2a", 0, 0, 0], ["Pd", "2d", 0, 0, 0.5], ["Pd", "4i", 0, 0.3434, 0], ["Pd", "4j", 0, 0.3327, 0.5], ["Al", "4l", 0, 0.5, 0.2701], ["Al", "8n", 0, 0.1732, 0.2541]], "relaxed_in": "r²SCAN", "starting_structure": "a calculated one from the Alexandria database"}, "ground_state": {"method": "r²SCAN", "program": "our DFT code", "energy_above_hull_meV_per_atom": 78, "magnetic_order": "none"}, "notes_on_the_results": {"notes": ["Within 1.5 eV of the Fermi level the density of states, per eV and atom and averaged over about 0.1 eV, is highest (0.49) at −1.30 eV. It stays above half of that from −2.18 to +0.08 eV, which reaches beyond those 1.5 eV. Within 1.5 eV of the Fermi level it is lowest (0.14) at +1.40 eV.", "The remaining notes are on the crystal's structure and ground state.", "The crystal's relaxation began in space group P2/m with 12 atoms in the primitive cell, and ended within 0.03 Å of the higher symmetry of space group Cmmm."]}, "run_times": {"this_property": ["Our DFT code, r²SCAN single point with density of states (12 atoms, 486 k-points, 2,816-point k-mesh for the density of states): 30 s on 16 vCPUs (AMD EPYC)."]}}